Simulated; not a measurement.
{"formula": "GaSnF4", "space_group": "C2/m", "property": "effective masses", "method": {"name": "r²SCAN without spin–orbit coupling or phonons, as the bare bands' conductivity masses, averaged over each edge's carriers at 300 K", "program": "The DFT code and BoltzTraP2 26.3.1", "known_error": "We have no test on bands as narrow as its holes', whose masses depend strongly on the functional, and whose real carriers often hop as small polarons, while in our tests the electrons' masses of 12 semiconductors were 8% off HSE06's."}, "notes": ["A carrier's mass is the harmonic mean over directions.", "The distance to the next band is the least at one k-point, among the states within 0.1 eV of the edge.", "Spin–orbit coupling on its heavy atoms can change the masses markedly.", "Values are capped at 50 mₑ. A heavier mass is only rough, and the interpolation's noise can make it far too light.", "Coordinates of k are in the reciprocal axes of the conventional cell.", "The remaining notes are on the crystal's structure and ground state.", "The gap of a halide in r²SCAN is typically 25 to 35% too narrow, by our tests."], "structure": {"cell": {"a": 14.558, "b": 4.039, "c": 7.294, "beta": 116.92}, "sites": [["Ga", "4i", 0.0115, 0, 0.1753], ["Sn", "4i", 0.2409, 0, 0.764], ["F", "4i", 0.0876, 0, 0.7271], ["F", "4i", 0.1388, 0, 0.4056], ["F", "4i", 0.2751, 0, 0.1202], ["F", "4i", 0.4887, 0, 0.7911]], "relaxed_in": "r²SCAN", "starting_structure": "a calculated one from the Alexandria database"}, "values": {"electron_mass_mₑ": 0.95, "electron_masses_by_direction_mₑ": {"along b": 0.82, "at 16° from a": 0.93, "at 16° from the normal to the ab plane": 1.2}, "electron_density_of_states_mass_mₑ": 1.2, "effective_density_of_conduction_states_at_300_K_per_cm3": 3.1e+19, "conduction_bottom_at": "zone-boundary point k = (1, 0, −0.5)", "distance_to_the_next_conduction_band_eV": 0.94, "hole_mass_mₑ": 3.8, "hole_masses_by_direction_mₑ": {"along b": 1.6, "at 23° from the normal to the ab plane": 6.6, "at 3° from [10−1]": "over 50"}, "hole_density_of_states_mass_mₑ": 11, "effective_density_of_valence_states_at_300_K_per_cm3": 9.5e+20, "valence_top_at": "near k = (0.72, 0.45, −0.4)", "distance_to_the_next_valence_band_eV": 0.2}, "ground_state": {"method": "r²SCAN", "program": "dft", "energy_above_hull_meV_per_atom": 126, "magnetic_order": "none"}, "notes_on_the_results": {"notes": ["Holes, whose edge lies at a point near k = (0.72, 0.45, −0.4): 1.62 mₑ along b, 6.58 at 23° from the normal to the ab plane and 81 at 3° from [10−1], with a harmonic mean of 3.84. Their density-of-states mass, with all bands and valleys, is 11.3 mₑ. At the edge's own wavevector, the next band lies 0.42 eV lower. Among the states within 0.1 eV of the edge, that vertical distance falls to about 0.20 eV."]}, "run_times": {"this_property": ["r²SCAN single point with band energies, 2 runs (12 atoms, 48 k-points): 6 s (bands at 1 k-point) and 16 s (bands at 85 k-points) on 4 vCPUs (AMD EPYC).", "r²SCAN single point with band energies, 4 runs (12 atoms, 48 k-points): from 7 s (bands at 320 k-points) to 17 s (bands at 279 k-points) on 16 vCPUs (AMD EPYC), summing to 46 s.", "BoltzTraP2, band interpolation and Boltzmann transport (12 atoms, 4 bands, 590 irreducible k-points): 9 s on 4 vCPUs (AMD EPYC).", "Together these used 14 vCPU-minutes."]}}